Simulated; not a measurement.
{"formula": "Mo2Mn3Si", "space_group": "R-3m", "property": "plasma frequency and Fermi velocity", "method": {"name": "r²SCAN", "program": "The DFT code and BoltzTraP2 26.3.1", "known_error": "In our tests on 28 metals, its plasma frequencies missed the measured ones by 13% in the median and were mostly too high, most of all in the magnets Fe and FeSn, at 1.7 and 2.6 times the measured."}, "notes": ["BoltzTraP2 interpolated the bands from 372 irreducible k-points. The sums over the Fermi surface are at 300 K, without spin–orbit coupling, averaged over magnetic domains. The plasma frequency is Drude's, unscreened. All electrons are taken to have one mean free path λ, which isn't calculated. Correlations that make electrons heavier are left out.", "These are the figures of the magnetic order that is given, and can change much with that order.", "The remaining notes are on the crystal's structure and ground state.", "r²SCAN can give a metal moments that are too large, or that the real one lacks, and can choose the wrong order."], "caution": "The crystal's structure or ground state is in some doubt; see the notes after the results.", "structure": {"cell": {"a": 4.802, "c": 11.868}, "sites": [["Mo", "6c", 0, 0, 0.3755], ["Mn", "9d", 0.5, 0, 0.5], ["Si", "3a", 0, 0, 0]], "relaxed_in": "r²SCAN", "starting_structure": "a calculated one from the Alexandria database"}, "values": {"plasma_frequency_eV": 2.07, "rms_fermi_velocity_1e5_m_per_s": 1.88, "resistivity_times_mean_free_path_1e-16_ohm_m2": 23.2, "lowest_plasma_frequency_eV": 2.01, "highest_plasma_frequency_eV": 2.1, "resistivity_times_mean_free_path_along_best_axis_1e-16_ohm_m2": 23.1, "resistivity_times_mean_free_path_along_worst_axis_1e-16_ohm_m2": 23.4}, "ground_state": {"method": "r²SCAN", "program": "dft", "energy_above_hull_meV_per_atom": 60, "magnetic_order": "antiferromagnetic"}, "notes_on_the_results": {"notes": ["The plasma frequency is 2.10 eV in the ab plane and 2.01 along c, with a root mean square of 2.07. On their own k-mesh, these sums have 0.61 states per eV and atom at the Fermi level.", "The resistivity times λ is 23.1 × 10⁻¹⁶ Ω m² in the ab plane and 23.4 along c, with a harmonic mean of 23.2.", "The remaining notes are on the crystal's structure and ground state.", "Another structure of this formula, one built by analogy with a form of Mo₂Ni₃Si, in space group P6_3/mmc, lies 6 meV per atom below the crystal.", "In its magnetic order, a distortion strains the crystal by up to 0.5% and shifts atoms by up to 0.06 Å, which is averaged out in the structure that is given."]}, "run_times": {"this_property": ["r²SCAN single point with band energies, 3 runs (12 atoms, 784 k-points, spin-polarised): from 43 s (bands at 141 k-points) to 64 s (bands at 372 k-points) on 16 vCPUs (AMD EPYC), summing to 2.8 min.", "BoltzTraP2, band interpolation and Boltzmann transport, 2 runs (12 atoms, 16 bands): 4 s (141 irreducible k-points) and 5 s (372 irreducible k-points) on 4 vCPUs (AMD EPYC).", "Together these used 45 vCPU-minutes."]}}